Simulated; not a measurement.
{"formula": "Ba4Nb3VO12", "space_group": "Im-3m", "property": "electric field gradients and quadrupole couplings", "method": {"name": "r²SCAN+U (U = 1 eV on V)", "program": "dft", "known_error": "In our tests on 74 crystals, none a known magnet or with a U, 83 quadrupole couplings lay typically 10% from the measured ones, but small ones can be far off, and in four salts with nearly degenerate d orbitals Fe's Mössbauer splittings were mostly 1.6 to 3 times too large."}, "notes": ["The gradients are for atoms at rest. Vzz is the tensor's principal value of largest size. A coupling is the size of eQVzz/h, for the isotope's tabulated quadrupole moment Q (Stone, IAEA, INDC(NDS)-0833, 2021). A site's number counts its element's sites in the structure's order.", "The gradients are those of the magnetic state, whose order, uneven filling of the orbitals or slight distortion can give a site a gradient or an asymmetry that the structure's symmetry forbids. Where it makes a site's atoms differ, the largest is given. An NQR line leaves out the hyperfine field of that order, which would split it.", "The remaining notes are on the crystal's structure and ground state.", "r²SCAN+U can choose the wrong magnetic order, or give one to a crystal that really has none."], "caution": "Some of these results are doubtful; see the notes after them.", "values": {"sites": {"Ba": {"Vzz_1e21_V_per_m2": -2.01, "asymmetry": 0.0, "isotope": "137Ba", "quadrupole_coupling_size_MHz": 11.5, "highest_NQR_line_MHz": 5.74}, "Nb": {"Vzz_1e21_V_per_m2": -9.61, "asymmetry": 0.0, "Vzz_axis": "along ⟨100⟩ (towards a neighbouring O)", "isotope": "93Nb", "quadrupole_coupling_size_MHz": 74.3, "highest_NQR_line_MHz": 12.4}, "V": {"Vzz_1e21_V_per_m2": 0.0}, "O1": {"Vzz_1e21_V_per_m2": 1.71, "asymmetry": 0.0, "isotope": "17O", "quadrupole_coupling_size_MHz": 1.06, "highest_NQR_line_MHz": 0.318}, "O2": {"Vzz_1e21_V_per_m2": 0.3, "asymmetry": 0.0, "isotope": "17O", "quadrupole_coupling_size_MHz": 0.185, "highest_NQR_line_MHz": 0.055}}}, "structure": {"cell": {"a": 8.178}, "sites": [["Ba", "8c", 0.25, 0.25, 0.25], ["Nb", "6b", 0, 0.5, 0.5], ["V", "2a", 0, 0, 0], ["O", "12d", 0.25, 0, 0.5], ["O", "12e", 0.2583, 0, 0]], "relaxed_in": "r²SCAN+U (U = 1 eV on V)", "starting_structure": "a calculated one from the Alexandria database"}, "ground_state": {"method": "r²SCAN+U", "program": "dft", "energy_above_hull_meV_per_atom": 15, "magnetic_order": "ferromagnetic", "kind_of_order_is_decided_in_this_method": false}, "notes_on_the_results": {"notes": ["Among the atoms of Nb, Vzz lies along 3 different directions.", "By Löwdin's projections, Nb's d orbitals hold 3.22 electrons, and dxy + dx²−y² − (dxz + dyz)/2 − dz² is −0.05, with z along the axis of Vzz. These counts move charge from anions to cations, so they compare only between sites with like neighbours, and to about 0.03 electron. A positive imbalance makes Vzz more positive, but uneven p orbitals, which aren't counted, often outweigh it.", "At Ba, O1 and O2, a coarser mesh of k-points may change the gradient by up to a quarter, or by 0.04 × 10²¹ V/m² where it is small.", "The remaining notes are on the crystal's structure and ground state.", "The magnetic order is undecided, since the lowest states are too close to rank with confidence.", "The V ions lie on a symmetry axis and, by a rough count from the net moment, may have their d level partly filled. Uniform strains that split it led to no clearly lower state, but no run started from a Jahn–Teller distortion that alternates from ion to ion. So r²SCAN+U could have missed a gap that needs such a distortion, or an order of the orbitals or charges.", "The electrons with a U may settle in several states, and this is the lowest that a search found in this cell.", "The crystal comes out as a metal with its U, which suits insulators: a U favours moments, and an order of charges or orbitals that would open a gap can be missed."]}, "run_times": {"this_property": ["r²SCAN+U single point with electric field gradients, 2 runs (20 atoms, spin-polarised): 21 s (7×7×7 k-mesh) and 23 s (9×9×9 k-mesh) on 16 vCPUs (AMD EPYC).", "r²SCAN+U single point (20 atoms, 8×8×8 k-mesh, spin-polarised): 25 s on 16 vCPUs (AMD EPYC).", "Together these used 18 vCPU-minutes."]}}